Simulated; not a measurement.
{"material": "amorphous SiO₂/largely crystalline HfO₂ with an oxide layer of 75% Po and 25% Dy", "family": "dipole layers between amorphous silica and largely crystalline hafnia", "design": {"dopant": "Dy", "codopant": "Po", "share": 75}, "added_cations_1e14_per_cm2": {"Dy": 1.81, "Po": 5.44}, "method": "Learned potentials made this structure. NEP89 quenched the two films, and PET-MAD relaxed them, and then, with every mass set to 25 u, melted the middle of the stack at 5000 K, held it at 3200 K for 4.5 ps, cooled it to 1400 K in 9 ps and then to 100 K, and relaxed it. r²SCAN in our DFT code at 500 eV (PAW, Γ point, dipole correction) then relaxed it for up to 12 steps, towards 0.12 eV/Å. Atoms tagged 0 stayed where the potentials put them, and those tagged 2 moved as one body. The undoped stacks' and crystalline oxides' values were calculated beforehand in our DFT code, with the same PAW files. A threshold shift is the vacuum step of a blank, which is the same stack with a layer of HfO₂, less this stack's. The learned potential is poor for open 4f shells, so it melted Y in place of Dy, and only the DFT relaxation tells the two apart. There Dy is trivalent, with its 4f electrons held in the core, so their levels are left out of the gap.", "check_against_measurements": "This method missed its check: for six elements, differences between mean shifts were 0.32 V off, where 0.25 was allowed and predicting no change gives 0.44. That supports a large change's direction, and not its size. The other quantities are unchecked. Measured with Dy alone, in other stacks: about −0.25 V from a 1 nm cap, of which an unknown share reached the interface (Van Elshocht et al., Journal of Vacuum Science and Technology B 27, 209, 2009). No measured shift was compared for Po.", "limits": "There is no silicon channel, gate metal or fixed charge, and the layer was put at the interface by hand. The potentials have no explicit long-range electrostatics. PET-MAD's energies favour large dipoles more than r²SCAN's do, so it probably exaggerates differences between layers. The slab's free faces can set its gap. The melt's height is fixed by an assumed volume for each oxide, which the added thickness mostly repeats.", "note": "This is one small glass. Its step scatters from glass to glass by 0.6 to 1.2 V, depending on the layer, so only the mean of many is a prediction. A state's shares are as our DFT code divides it among the atoms, and another division would give other shares.", "caution": "Some of these results are doubtful; see the notes after them.", "zero_of_the_shifts": "The blank only adds HfO₂ to HfO₂, which should shift nothing, yet its vacuum step lies 0.26 ± 0.05 V from that of the stack with no layer, for an unknown cause. So the zero of these shifts is unsure by about that much, and those from the blank were mostly more negative than the measured ones.", "threshold_shift_of_all_cells_V": {"mean": -0.756, "standard_error": 0.068, "cells": 127, "mean_from_the_stack_with_no_layer": -0.495}, "r2SCAN": {"vacuum_step_hafnia_less_silica_eV": -0.313, "slab_gap_eV": 1.946, "highest_filled_state_shares": {"O": 0.96, "Si": 0.0, "Hf": 0.04, "Po": 0.0, "Dy": 0.0}, "lowest_empty_state_shares": {"O": 0.45, "Si": 0.04, "Hf": 0.0, "Po": 0.51, "Dy": 0.0}, "threshold_shift_V": -0.964, "largest_force_left_eV_per_angstrom": 0.21, "dopants": {"Dy": {"effective_coordination_number": 5.86, "oxygen_bond_angstrom": 2.272, "share_of_its_oxygens_on_Si": 0.45, "share_of_its_oxygens_on_Hf": 0.64}, "Po": {"effective_coordination_number": 3.8, "oxygen_bond_angstrom": 2.105, "share_of_its_oxygens_on_Si": 0.41, "share_of_its_oxygens_on_Hf": 0.55}}, "Si_O_Si_bridges": 41, "oxygens_on_one_Si": 14, "O_O_bonds": 0}, "structure_from_the_learned_potentials": {"cell_angstrom": [10.5, 10.5, 30.0], "elements": "O O O O O O Si O Si Si Si O O O O O Si Si Si O O O O O O Si Si Si O O O Si O O O O Si O O O O Si O O O O Si Si O O Si Si O O Si O O O O O Si Si Si Si O O O Si O O O Si O O Hf O O Hf Hf Hf O O O Hf O O O O Hf O O O Hf O O Hf O O O O Hf O Hf O O Hf O O O O O O Hf Hf Hf O Hf Hf O O O Hf Hf O Hf O O O Hf O Hf O O O O O O O O Hf Hf O O Hf Po O O O O O O O Po O Po O O Po Dy Po O Po O O O Dy O", "tags": "01000110010010111010110110011101111010000110111101110000110000011010101022221112112112212212212122211122122221112211111112221112121121212122221111111111111111111111111", "positions_angstrom": [[2.609, 7.785, 8.453], [7.364, 4.591, 15.113], [5.663, 5.964, 8.67], [4.306, 8.141, 6.505], [8.296, 1.01, 6.342], [5.786, 0.804, 15.383], [9.993, 3.296, 12.04], [8.242, 5.737, 7.665], [5.286, 4.387, 8.604], [5.807, 4.638, 14.538], [10.488, 8.053, 6.619], [6.395, 3.799, 7.595], [0.248, 9.619, 15.762], [2.153, 3.563, 5.885], [5.414, 3.812, 10.165], [1.61, 10.015, 9.024], [2.068, 4.804, 11.7], [8.825, 5.439, 6.179], [1.308, 8.405, 9.165], [3.838, 4.085, 7.942], [3.781, 1.287, 9.17], [3.465, 4.089, 11.895], [0.274, 1.742, 6.175], [7.642, 9.632, 9.433], [10.401, 7.046, 12.981], [6.728, 1.001, 6.672], [0.624, 3.317, 6.419], [2.725, 10.233, 12.773], [7.874, 7.041, 9.885], [2.537, 0.251, 11.268], [6.477, 1.127, 8.3], [5.235, 0.565, 9.182], [4.77, 3.575, 15.092], [5.804, 0.544, 10.672], [5.011, 2.211, 12.395], [6.797, 8.0, 7.689], [0.784, 3.499, 9.528], [1.538, 8.068, 6.101], [9.853, 0.628, 8.369], [2.889, 5.972, 6.43], [6.051, 10.086, 6.248], [1.224, 7.552, 12.251], [1.441, 2.055, 9.777], [4.785, 4.361, 5.525], [4.382, 10.172, 12.883], [1.655, 4.728, 10.124], [5.488, 0.686, 12.226], [2.355, 0.749, 9.762], [9.567, 6.902, 5.881], [9.889, 3.415, 10.384], [6.908, 10.487, 14.566], [7.821, 8.488, 10.627], [9.976, 4.324, 5.849], [4.895, 9.647, 8.57], [7.15, 6.618, 8.482], [6.222, 2.207, 5.688], [9.195, 9.268, 11.242], [2.282, 6.305, 12.223], [7.487, 4.775, 5.416], [0.604, 3.731, 7.974], [3.409, 4.463, 6.408], [5.507, 8.925, 7.251], [6.265, 3.812, 5.974], [5.006, 3.716, 11.765], [6.871, 0.452, 13.006], [0.049, 7.833, 8.271], [9.859, 1.742, 12.426], [2.859, 7.511, 6.87], [8.832, 4.258, 12.643], [9.984, 9.557, 6.27], [6.589, 8.52, 11.64], [9.77, 0.587, 6.762], [8.912, 3.745, 22.57], [1.92, 8.996, 22.577], [7.163, 10.41, 23.055], [3.663, 1.35, 24.584], [7.141, 7.857, 20.185], [8.745, 3.944, 20.364], [2.055, 4.003, 20.381], [5.414, 2.497, 24.158], [3.579, 7.71, 20.02], [5.214, 8.326, 18.152], [3.668, 9.041, 24.535], [3.418, 1.145, 19.36], [2.018, 8.79, 12.985], [1.916, 6.274, 22.767], [7.166, 6.6, 24.579], [7.354, 10.26, 20.913], [7.164, 5.159, 23.054], [1.915, 3.746, 22.573], [6.399, 8.923, 14.855], [5.418, 3.743, 22.571], [3.664, 10.409, 23.059], [3.517, 10.197, 20.933], [8.914, 8.994, 22.573], [5.31, 10.169, 17.192], [0.166, 6.6, 24.582], [5.413, 1.022, 22.77], [7.165, 1.351, 24.58], [3.936, 2.672, 20.447], [9.032, 9.742, 16.923], [1.874, 5.376, 18.801], [8.914, 2.497, 24.155], [3.666, 3.792, 24.529], [3.652, 9.723, 15.987], [1.917, 7.745, 24.159], [1.915, 1.024, 22.769], [0.164, 1.352, 24.582], [3.667, 6.598, 24.58], [5.402, 0.133, 19.257], [1.685, 7.762, 17.437], [7.755, 6.912, 13.428], [0.165, 10.411, 23.058], [3.665, 5.159, 23.054], [7.71, 1.055, 19.352], [9.023, 5.725, 19.223], [5.478, 4.017, 20.428], [0.192, 6.59, 18.195], [7.121, 5.046, 21.019], [4.186, 1.354, 17.504], [3.683, 5.068, 20.992], [5.416, 7.746, 24.155], [1.915, 2.497, 24.157], [0.164, 9.042, 24.533], [5.482, 8.896, 20.298], [0.238, 7.676, 19.967], [0.172, 4.601, 20.922], [8.915, 1.021, 22.767], [1.774, 8.985, 20.468], [5.413, 8.994, 22.571], [1.9, 9.688, 16.81], [9.117, 9.963, 18.971], [5.416, 6.271, 22.765], [9.609, 1.242, 16.97], [7.162, 9.043, 24.53], [0.185, 10.03, 21.038], [7.165, 3.794, 24.532], [0.927, 3.96, 12.492], [0.162, 3.793, 24.529], [0.165, 5.161, 23.055], [8.916, 7.746, 24.158], [8.916, 6.273, 22.768], [6.848, 2.512, 20.436], [8.937, 8.709, 20.472], [7.749, 5.528, 17.55], [9.318, 2.206, 19.609], [5.856, 4.617, 12.833], [9.23, 7.806, 17.37], [5.313, 6.156, 14.921], [1.084, 7.986, 10.685], [1.794, 2.414, 19.179], [0.062, 3.099, 15.185], [9.145, 5.6, 14.146], [8.442, 0.0, 14.992], [8.89, 0.561, 10.193], [7.236, 0.104, 17.476], [7.554, 3.757, 18.4], [3.791, 6.645, 18.25], [10.478, 1.034, 14.516], [5.836, 7.561, 13.43], [5.226, 5.274, 18.768], [0.339, 2.773, 17.205], [9.702, 5.251, 16.811], [2.058, 10.11, 18.784], [1.716, 1.381, 16.424], [3.733, 1.723, 15.326], [2.188, 0.797, 13.838]]}, "structure_after_r2SCAN": {"cell_angstrom": [10.5, 10.5, 30.0], "elements": "O O O O O O Si O Si Si Si O O O O O Si Si Si O O O O O O Si Si Si O O O Si O O O O Si O O O O Si O O O O Si Si O O Si Si O O Si O O O O O Si Si Si Si O O O Si O O O Si O O Hf O O Hf Hf Hf O O O Hf O O O O Hf O O O Hf O O Hf O O O O Hf O Hf O O Hf O O O O O O Hf Hf Hf O Hf Hf O O O Hf Hf O Hf O O O Hf O Hf O O O O O O O O Hf Hf O O Hf Po O O O O O O O Po O Po O O Po Dy Po O Po O O O Dy O", "tags": "01000110010010111010110110011101111010000110111101110000110000011010101022221112112112212212212122211122122221112211111112221112121121212122221111111111111111111111111", "positions_angstrom": [[2.609, 7.785, 8.453], [7.415, 4.741, 15.076], [5.663, 5.964, 8.67], [4.306, 8.141, 6.505], [8.296, 1.01, 6.342], [5.903, 1.278, 15.145], [9.946, 3.42, 11.935], [8.242, 5.737, 7.665], [5.286, 4.387, 8.604], [5.87, 4.894, 14.509], [10.488, 8.053, 6.619], [6.395, 3.799, 7.595], [0.351, 10.044, 15.67], [2.153, 3.563, 5.885], [5.408, 3.872, 10.179], [1.586, 10.01, 9.01], [2.15, 4.791, 11.677], [8.825, 5.439, 6.179], [1.311, 8.397, 9.176], [3.838, 4.085, 7.942], [3.739, 1.297, 9.044], [3.475, 3.946, 11.976], [0.274, 1.742, 6.175], [7.571, 9.671, 9.502], [10.644, 7.027, 13.066], [6.728, 1.001, 6.672], [0.624, 3.317, 6.419], [2.787, 10.309, 12.736], [7.932, 7.046, 9.838], [2.658, 0.245, 11.195], [6.477, 1.127, 8.3], [5.197, 0.585, 9.153], [4.739, 3.904, 15.003], [5.702, 0.625, 10.659], [5.319, 2.383, 12.459], [6.797, 8.0, 7.689], [0.825, 3.508, 9.518], [1.538, 8.068, 6.101], [9.853, 0.628, 8.369], [2.889, 5.972, 6.43], [6.051, 10.086, 6.248], [1.4, 7.547, 12.263], [1.384, 2.02, 9.791], [4.785, 4.361, 5.525], [4.428, 10.399, 12.941], [1.795, 4.67, 10.088], [5.556, 0.816, 12.226], [2.35, 0.748, 9.719], [9.567, 6.902, 5.881], [9.893, 3.539, 10.291], [7.078, 10.889, 14.527], [7.885, 8.471, 10.616], [9.976, 4.324, 5.849], [4.895, 9.647, 8.57], [7.15, 6.618, 8.482], [6.222, 2.207, 5.688], [9.307, 9.276, 11.115], [2.463, 6.295, 12.132], [7.487, 4.775, 5.416], [0.604, 3.731, 7.974], [3.409, 4.463, 6.408], [5.507, 8.925, 7.251], [6.265, 3.812, 5.974], [5.07, 3.856, 11.804], [6.962, 0.402, 12.891], [0.049, 7.833, 8.271], [9.853, 1.852, 12.301], [2.859, 7.511, 6.87], [8.807, 4.345, 12.584], [9.984, 9.557, 6.27], [6.747, 8.371, 11.71], [9.77, 0.587, 6.762], [9.043, 4.238, 22.368], [2.05, 9.488, 22.374], [7.294, 10.902, 22.853], [3.794, 1.842, 24.382], [7.275, 8.317, 19.996], [8.894, 4.414, 20.171], [2.185, 4.454, 20.171], [5.545, 2.989, 23.956], [3.727, 8.196, 19.854], [5.362, 8.706, 17.946], [3.799, 9.534, 24.333], [3.574, 1.569, 19.12], [2.227, 8.809, 12.938], [2.047, 6.767, 22.565], [7.296, 7.093, 24.377], [7.459, 10.736, 20.696], [7.295, 5.652, 22.851], [2.046, 4.239, 22.37], [6.674, 9.412, 15.225], [5.548, 4.236, 22.369], [3.795, 10.901, 22.856], [3.645, 10.694, 20.727], [9.045, 9.486, 22.371], [5.468, 10.528, 16.951], [0.297, 7.093, 24.379], [5.544, 1.515, 22.567], [7.296, 1.844, 24.377], [4.027, 3.153, 20.165], [9.107, 10.136, 16.764], [1.971, 5.778, 18.579], [9.044, 2.99, 23.952], [3.797, 4.284, 24.327], [3.776, 10.066, 15.775], [2.048, 8.238, 23.957], [2.046, 1.516, 22.566], [0.295, 1.844, 24.38], [3.797, 7.091, 24.378], [5.499, 0.547, 19.015], [1.861, 8.201, 17.278], [8.003, 7.242, 14.006], [0.296, 10.903, 22.855], [3.796, 5.652, 22.851], [7.874, 1.534, 19.122], [9.159, 6.222, 19.059], [5.597, 4.48, 20.26], [0.354, 7.052, 18.033], [7.261, 5.5, 20.803], [4.244, 1.677, 17.232], [3.793, 5.553, 20.757], [5.546, 8.239, 23.953], [2.046, 2.989, 23.955], [0.295, 9.534, 24.33], [5.643, 9.383, 20.144], [0.393, 8.147, 19.783], [0.31, 5.056, 20.704], [9.046, 1.513, 22.565], [1.908, 9.467, 20.295], [5.544, 9.487, 22.368], [2.038, 10.101, 16.641], [9.22, 10.412, 18.787], [5.546, 6.764, 22.562], [9.755, 1.63, 16.882], [7.293, 9.535, 24.327], [0.316, 10.504, 20.825], [7.296, 4.286, 24.329], [0.907, 4.043, 12.415], [0.293, 4.286, 24.326], [0.295, 5.654, 22.852], [9.046, 8.239, 23.956], [9.046, 6.766, 22.565], [6.958, 2.988, 20.151], [9.073, 9.165, 20.29], [7.886, 6.019, 17.434], [9.511, 2.662, 19.428], [5.843, 4.893, 12.796], [9.324, 8.24, 17.296], [5.416, 6.404, 14.986], [1.151, 7.975, 10.697], [1.896, 2.867, 18.894], [-0.112, 3.603, 15.052], [9.368, 5.474, 14.252], [8.619, 0.529, 14.833], [8.886, 0.552, 10.164], [7.355, 0.637, 17.281], [7.912, 4.19, 18.129], [3.971, 7.087, 18.133], [10.588, 1.477, 14.442], [6.192, 7.908, 13.742], [5.46, 5.742, 18.592], [0.422, 3.159, 17.196], [9.829, 5.772, 16.617], [2.166, 10.585, 18.589], [1.766, 1.912, 16.157], [3.804, 2.025, 15.076], [2.172, 0.922, 13.702]]}, "notes_on_the_results": {"known_limit": "Where our DFT code holds a lanthanide's 4f shell in the core, it uses pslibrary's PAW files with an added f projector. That projector was set by agreement with VASP, so a repeat in VASP isn't wholly independent. "}, "run_times": ["melt and quench of 2 cells with the learned potential PET-MAD, 64 runs (167 atoms): 2,096 to 4,806 s each on 4 vCPUs (AMD EPYC, Intel Xeon).", "r²SCAN relaxation in our DFT code, 128 runs (167 atoms): 538 to 2,374 s each on 16 vCPUs (AMD EPYC, Intel Xeon).", "HSE06 single point in our DFT code, 4 runs (167 atoms): 766 to 1,958 s each on 16 vCPUs (AMD EPYC, Intel Xeon)."]}